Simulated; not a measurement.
{"formula": "K2AuO2", "space_group": "I4/mmm", "property": "effective masses", "method": {"name": "r²SCAN without spin–orbit coupling or phonons, as the bare bands' conductivity masses, averaged over each edge's carriers at 300 K", "program": "The DFT code and BoltzTraP2 26.3.1"}, "notes": ["A carrier's mass is the harmonic mean over directions.", "The distance to the next band is the least at one k-point, among the states within 0.1 eV of the edge.", "The masses are averaged over magnetic domains.", "The moments are held in their order, which a real crystal may have lost at 300 K. Another order, even of nearly the same energy, can halve or double a heavy mass.", "Values are capped at 50 mₑ. A heavier mass is only rough, and the interpolation's noise can make it far too light.", "The remaining notes are on the crystal's structure and ground state.", "Where the moments lie on non-metals, the gap in r²SCAN can be far narrower than a hybrid functional's.", "r²SCAN can choose the wrong magnetic order, or give one to a crystal that really has none."], "caution": "Some of these results are doubtful; see the notes after them.", "structure": {"cell": {"a": 3.931, "c": 13.433}, "sites": [["K", "4e", 0, 0, 0.3426], ["Au", "2a", 0, 0, 0], ["O", "4e", 0, 0, 0.1428]], "relaxed_in": "r²SCAN", "starting_structure": "a calculated one, made by putting other elements into a structure from the Materials Project or the Crystallography Open Database and relaxing it with the learned potential PET-OMat"}, "values": {"electron_mass_mₑ": 8.3, "electron_masses_by_direction_mₑ": {"in the ab plane": 5.6, "along c": "over 50"}, "electron_density_of_states_mass_mₑ": 10, "effective_density_of_conduction_states_at_300_K_per_cm3": 8.3e+20, "distance_to_the_next_conduction_band_of_its_spin_eV": 2.61, "hole_mass_mₑ": 5.5, "hole_masses_by_direction_mₑ": {"in the ab plane": 4.0, "along c": 21}, "hole_density_of_states_mass_mₑ": 5.1, "effective_density_of_valence_states_at_300_K_per_cm3": 2.9e+20, "distance_to_the_next_valence_band_of_its_spin_eV": 0.28}, "ground_state": {"method": "r²SCAN", "program": "dft", "energy_above_hull_meV_per_atom": 36, "magnetic_order": "antiferromagnetic"}, "notes_on_the_results": {"notes": ["Electrons: 5.63 mₑ in the ab plane and 200 along c, with a harmonic mean of 8.33. Their density-of-states mass, with all bands and valleys, is 10.3 mₑ. At the edge's own wavevector, the next band of its spin lies 2.63 eV higher. Among the states within 0.1 eV of the edge, that vertical distance falls to about 2.61 eV.", "The gap of these bands, 0.21 eV, is well under HSE06's, 1.48, so their edges may be other states than the real ones, or have other shapes.", "The magnetic cell is twice as large as the crystal's primitive cell. That folds the bands, so the next band can be the same one, brought from another wavevector.", "The remaining notes are on the crystal's structure and ground state.", "A distortion to a lower symmetry strains the crystal by up to 2.4%, which is averaged out in the structure that is given."], "on_the_method": {"known_error": "We have no test on magnets or on bands as narrow as its electrons' and holes', whose masses depend strongly on the functional, and whose real carriers often hop as small polarons."}}, "run_times": {"this_property": ["r²SCAN single point with band energies, 4 runs (10 atoms, 200 k-points, spin-polarised): from 12 s (bands at 92 k-points) to 15 s (bands at 320 k-points) on 16 vCPUs (AMD EPYC), summing to 55 s.", "BoltzTraP2, band interpolation and Boltzmann transport (10 atoms, 6 bands, 302 irreducible k-points): 5 s on 4 vCPUs (Intel Xeon).", "Together these used 15 vCPU-minutes."]}}